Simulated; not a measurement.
{"formula": "Mg5Ag", "space_group": "Cm", "property": "optical response and colour of a metal", "method": {"name": "r²SCAN", "program": "dft", "known_error": "In our tests on 21 metals, its reflectance near 633 nm missed the measured one by 4 percentage points in the median, but by 19 to 28 in copper, TiN and AuAl₂, and in an earlier test by 38 in VN."}, "notes": ["The spectrum is that of independent particles, without local fields or spin–orbit coupling. The free electrons' damping isn't calculated, but taken as 0.1 eV. The transitions between bands are smeared by 0.1 eV, and their lifetimes, which would smooth peaks and dips, are left out.", "A reflectance is a flat surface's at normal incidence, and the colour is that of its mirror reflection in daylight. They and ε are means over polarisations. The film is free-standing and has that mean ε, and the sunlight is AM1.5G. The sphere is far smaller than the wavelength, and a value for a range is a mean over photon energy.", "The lowest plasmon is taken as the first energy at which ε₁ rises through zero with an ε₂ under 2, or under 5 if that zero is sharp. The strongest peak of energy loss can lie far higher. Over 8 eV ε₁ often grazes zero, so the plasmon can be many eV wide, and another zero could have counted. Its energy hasn't been tested against measurement."], "caution": "The crystal's structure or ground state is in some doubt; see the notes after the results.", "values": {"unscreened_plasma_energy_of_free_electrons_eV": 6.72, "least_unscreened_plasma_energy_over_polarisations_eV": 6.33, "polarisation_of_plasmon_and_onset": "in the direction in which the crystal conducts best", "lowest_plasmon_eV": 10.59, "interband_onset_eV": null, "reflectance_percent": {"450 nm": 89, "550 nm": 88, "633 nm": 87, "650 nm": 87}, "permittivity_at_633_nm": {"ε1": -34, "ε2": 15}, "interband_ε2": {"0.5 eV": 48, "0.75 eV": 25, "1 eV": 66, "1.25 eV": 84, "1.5 eV": 44, "2 eV": 13, "3 eV": 3.0, "5 eV": 0.74}, "plasmonic_quality_−ε1/ε2_at_633_nm": 2.2, "colour_CIELAB": {"L*": 95, "a*": 0, "b*": 0, "C*": 0}, "sunlight_absorbed_by_an_opaque_piece_percent": 15, "daylight_through_a_10_nm_film_percent": 20, "width_of_hyperbolic_range_eV": 0.0, "absorption_of_a_small_sphere_in_water_um2_per_um3": {"400 to 700 nm": 5.5, "700 to 1350 nm": 1.6}, "mean_interband_ε2_from_800_to_2500_nm": 54}, "structure": {"cell": {"a": 11.268, "b": 3.171, "c": 7.277, "beta": 105.5}, "sites": [["Mg", "2a", 0, 0, 0], ["Mg", "2a", 0.0323, 0, 0.6063], ["Mg", "2a", 0.3107, 0, 0.6881], ["Mg", "2a", 0.3609, 0, 0.2439], ["Mg", "2a", 0.6531, 0, 0.3377], ["Ag", "2a", 0.703, 0, 0.9384]], "relaxed_in": "r²SCAN", "starting_structure": "a calculated one from the Alexandria database"}, "ground_state": {"method": "r²SCAN", "program": "dft", "energy_above_hull_meV_per_atom": 39, "magnetic_order": "none"}, "notes_on_the_results": {"notes": ["The free electrons' plasma energy is 6.72 eV (7.0 at 47° from a, 6.8 at 32° from c and 6.3 along b). The plasmon is given for light polarised in the direction in which the crystal conducts best. That polarisation's ε₁ first rises through zero at 0.98 eV, but with an ε₂ of 53 that is too damped to count as a plasmon. The lowest zero that is sharp, or has little loss, is the plasmon at 10.59 eV.", "Up to 8 eV, the mean ε₂ of the transitions between bands has a local peak of 88 at 1.2 eV. For light polarised in the direction in which the crystal conducts best, the ε₂ of the transitions between bands is already over 1 at 0.3 eV, the lowest energy that is looked at, so no onset is given. But it falls under 1 higher up. Counting only energies below 5 eV, it stays there longest from 4.28 eV, and that stretch lasts up to 20 eV, as far as is looked. A clear window, in which it stays under 1 just above the plasmon, is looked for only where the plasmon lies under 5 eV.", "The absorption of a small sphere of it in water has no strong, clear peak between 0.5 and 5 eV, but rises to 700 μm² per μm³ by 5 eV. The sphere's plasmon needs ε₁ near −3.5 and a small ε₂.", "From 0.82 eV to 1.11 eV, ε₁ is negative for one polarisation and positive for another. But to count as hyperbolic it has to be larger in size than ε₂ in both, and no such range is 0.05 eV wide. Within that stretch it comes nearest at 1.04 eV, where ε is −11 + 95i at 26° from a and 8.6 + 72i along b.", "The remaining notes are on the crystal's structure and ground state.", "Another structure of this formula, one from the Materials Project in space group P-62m, lies 8 meV per atom below the crystal."]}, "run_times": {"this_property": ["r²SCAN single point with independent-particle optics (6 atoms, 480 k-points, 73 bands, k·p interpolation between the k-points): 2.0 min on 4 vCPUs (Intel Xeon)."]}}